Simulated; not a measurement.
{"formula": "HfRu3B", "space_group": "Pm-3m", "property": "plasma frequency and Fermi velocity", "method": {"name": "r²SCAN", "program": "The DFT code and BoltzTraP2 26.3.1", "known_error": "In our tests on 28 metals, its plasma frequencies missed the measured ones by 13% in the median and were mostly too high, most of all in the magnets Fe and FeSn, at 1.7 and 2.6 times the measured."}, "notes": ["BoltzTraP2 interpolated the bands from 140 irreducible k-points. The sums over the Fermi surface are at 300 K, without spin–orbit coupling. The plasma frequency is Drude's, unscreened. All electrons are taken to have one mean free path λ, which isn't calculated. Correlations that make electrons heavier are left out."], "structure": {"cell": {"a": 4.091}, "sites": [["Hf", "1a", 0, 0, 0], ["Ru", "3c", 0, 0.5, 0.5], ["B", "1b", 0.5, 0.5, 0.5]], "relaxed_in": "r²SCAN", "starting_structure": "a calculated one, made by putting other elements into a structure from the Materials Project or the Crystallography Open Database and relaxing it with the learned potential PET-OMat"}, "values": {"plasma_frequency_eV": 4.48, "rms_fermi_velocity_1e5_m_per_s": 5.12, "resistivity_times_mean_free_path_1e-16_ohm_m2": 13.3}, "ground_state": {"method": "r²SCAN", "program": "dft", "energy_above_hull_meV_per_atom": 19, "magnetic_order": "none"}, "notes_on_the_results": {"notes": ["On their own k-mesh, these sums have 0.40 states per eV and atom at the Fermi level."]}, "run_times": {"this_property": ["r²SCAN single point with band energies, 3 runs (5 atoms, 686 k-points): from 9 s (bands at 140 k-points) to 13 s (bands at 320 k-points) on 4 vCPUs (AMD EPYC), summing to 32 s.", "BoltzTraP2, band interpolation and Boltzmann transport, 2 runs (5 atoms, 7 bands): 6 s (55 irreducible k-points) and 6 s (140 irreducible k-points) on 4 vCPUs (Intel Xeon).", "Together these used 2.9 vCPU-minutes."]}}